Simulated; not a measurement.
{"material": "amorphous Nb₀.₇Al₀.₃O₂.₂ on GaP", "family": "amorphous insulators on silicon, germanium and other cubic channels", "design": {"channel": "GaP", "host": "Nb", "guest": "Al", "share": 0.3, "nitrogen": 0}, "what": "one periodic stack of amorphous Nb₀.₇Al₀.₃O₂.₂ and GaP(001), with two interfaces", "formula": "Al12Ga48Nb28O100P40", "method": "A stack is periodic, with two abrupt interfaces on GaP(001), and has no native oxide, interlayer, hydrogen or fixed charge. Both of the channel's faces end in Ga. The insulator has just enough extra anions to take the electrons of the faces' cut bonds. The insulator was melted and quenched between the faces by the learned potential PET-MAD, with every mass set to 25 u, under restraints that keep the channel whole, its back bonds free of anions, the anions apart and the film unpolarised. Then r²SCAN relaxed it for up to about eight steps at one k-point, with the channel's inner planes held, and lined up the two sides by the potentials at their atoms. The insulator's edges are medians over 6 cells of the glass alone, which PET-MAD quenched and r²SCAN relaxed. They are from PBE0 with 1/ε∞ of exact exchange, in one snapshot of PET-MAD's zero-point and 300 K vibrations. The channel's edges are HSE06's at r²SCAN's lattice, with the valence edge raised as spin–orbit coupling raises r²SCAN's. The code is our DFT code, but for the channel's lattice and spin–orbit shift and the glass's ε∞, which are VASP's.", "check_against_measurements": {"summary": "This method failed its check, against internal photoemission from one group on 12 channels and photoemission from seven groups on silicon. Between channels, a change in the insulator's conduction edge over the channel's valence edge was 0.68 eV off (root mean square), where 0.5 was allowed and predicting no change gives 0.70. A change of insulator was 0.69 eV off for electrons, against 0.64, and 0.87 for holes, against 0.92. Without silica, both were about twice as far off as predicting no change. Against internal photoemission, the conduction edges of insulators other than silica lay 0.5 eV too low on silicon, on average, and 0.5 eV too high on germanium. Barriers for holes were 0.7 eV too high on average, and Al₂O₃'s and HfO₂'s on silicon 0.9 to 2.3 eV too high. Nine of the alloy channels weren't compared, SiGe among them. The channel's gap, which the barrier for electrons subtracts, is unchecked, as are the density, the permittivity and the bonds.", "properties": {}}, "caveats": ["The potential feels no long-range field, and it sets where the ions near the interface end up, and so the interface's dipole. Melting eight pairs again in r²SCAN moved their mean barriers by up to 0.7 eV, and the standard errors leave that out.", "A stack has a gap if r²SCAN gives it over 0.3 eV at its one k-point. The others are averaged in, and the mean is unsound if they are the majority.", "By our own rule, a cell is partly crystallised if its cations' strongest Bragg peak is over half a perfect crystal's. Glassy ones have 0.15 to 0.4 of it, and some lie between.", "The hybrid's gaps of these glasses can miss those of real films by about 2 eV either way. Silica's is 9.9 eV against a measured 8.9 (Afanas'ev and Stesmans, 2000)."], "this_stack": {"electron_barrier_ev": 0.982, "hole_barrier_ev": 2.579, "r2scan_gap_at_one_k_point_ev": 1.927}, "mean_of_all_stacks": {"electron_barrier_ev": 0.518, "hole_barrier_ev": 3.042, "percent_with_a_gap": 100.0}, "partly_crystallised": false, "strongest_bragg_peak_of_the_cations": 0.283, "mean_atom_of_the_channel_faces": {"bonds_to_insulator_anions": 2.0, "bonds_to_insulator_cations": 0.125, "bonds_along_the_face": 0.0, "share_with_under_four_bonds": 0.0}, "largest_force_left_ev_angstrom": 0.177, "quench_ps": 13.8, "structure_from_learned_potential": {"lattice_angstrom": [[10.9, 0.0, 0.0], [0.0, 10.9, 0.0], [0.0, 0.0, 36.879]], "sites_fractional": [["Ga", 0.0065, 0.042, 0.3748], ["Ga", 0.258, 0.242, 0.3665], ["Ga", 0.9453, 0.4732, 0.3728], ["Ga", 0.2641, 0.7532, 0.3687], ["Ga", 0.5533, 0.0195, 0.3703], ["Ga", 0.762, 0.2466, 0.3666], ["Ga", 0.5145, 0.525, 0.3702], ["Ga", 0.7474, 0.7503, 0.3644], ["P", 0.1271, 0.384, 0.3361], ["P", 0.3925, 0.1191, 0.3358], ["P", 0.1213, 0.8828, 0.3395], ["P", 0.3779, 0.6259, 0.3305], ["P", 0.6247, 0.3781, 0.335], ["P", 0.8843, 0.1274, 0.3289], ["P", 0.6279, 0.8778, 0.3279], ["P", 0.8706, 0.6185, 0.3315], ["Ga", 0.0097, 0.2576, 0.2958], ["Ga", 0.2503, 0.9969, 0.2982], ["Ga", 0.0028, 0.7531, 0.2981], ["Ga", 0.2489, 0.4999, 0.296], ["Ga", 0.5023, 0.2539, 0.2964], ["Ga", 0.7561, 0.0028, 0.2941], ["Ga", 0.4992, 0.752, 0.2942], ["Ga", 0.7463, 0.4973, 0.2949], ["P", 0.125, 0.125, 0.2586], ["P", 0.375, 0.375, 0.2586], ["P", 0.125, 0.625, 0.2586], ["P", 0.375, 0.875, 0.2586], ["P", 0.625, 0.125, 0.2586], ["P", 0.875, 0.375, 0.2586], ["P", 0.625, 0.625, 0.2586], ["P", 0.875, 0.875, 0.2586], ["Ga", 0.0, 0.0, 0.2217], ["Ga", 0.25, 0.25, 0.2217], ["Ga", 0.0, 0.5, 0.2217], ["Ga", 0.25, 0.75, 0.2217], ["Ga", 0.5, 0.0, 0.2217], ["Ga", 0.75, 0.25, 0.2217], ["Ga", 0.5, 0.5, 0.2217], ["Ga", 0.75, 0.75, 0.2217], ["P", 0.125, 0.375, 0.1847], ["P", 0.375, 0.125, 0.1847], ["P", 0.125, 0.875, 0.1847], ["P", 0.375, 0.625, 0.1847], ["P", 0.625, 0.375, 0.1847], ["P", 0.875, 0.125, 0.1847], ["P", 0.625, 0.875, 0.1847], ["P", 0.875, 0.625, 0.1847], ["Ga", 0.0, 0.25, 0.1478], ["Ga", 0.25, 0.0, 0.1478], ["Ga", 0.0, 0.75, 0.1478], ["Ga", 0.25, 0.5, 0.1478], ["Ga", 0.5, 0.25, 0.1478], ["Ga", 0.75, 0.0, 0.1478], ["Ga", 0.5, 0.75, 0.1478], ["Ga", 0.75, 0.5, 0.1478], ["P", 0.125, 0.125, 0.1108], ["P", 0.375, 0.375, 0.1108], ["P", 0.125, 0.625, 0.1108], ["P", 0.375, 0.875, 0.1108], ["P", 0.625, 0.125, 0.1108], ["P", 0.875, 0.375, 0.1108], ["P", 0.625, 0.625, 0.1108], ["P", 0.875, 0.875, 0.1108], ["Ga", 0.0024, 0.9955, 0.0732], ["Ga", 0.2492, 0.2501, 0.0742], ["Ga", 0.9998, 0.498, 0.0729], ["Ga", 0.2497, 0.7502, 0.075], ["Ga", 0.5013, 0.9998, 0.0756], ["Ga", 0.7517, 0.2481, 0.0737], ["Ga", 0.501, 0.4998, 0.0737], ["Ga", 0.7529, 0.7482, 0.0729], ["P", 0.126, 0.3691, 0.0364], ["P", 0.3734, 0.1199, 0.0393], ["P", 0.1243, 0.8653, 0.0363], ["P", 0.3755, 0.6287, 0.0387], ["P", 0.6187, 0.3677, 0.0368], ["P", 0.8795, 0.1213, 0.0361], ["P", 0.6269, 0.8809, 0.0381], ["P", 0.8779, 0.6249, 0.0343], ["Ga", 0.9974, 0.2504, 0.9986], ["Ga", 0.2602, 0.9855, 0.0034], ["Ga", 0.0329, 0.7181, 0.996], ["Ga", 0.2419, 0.512, 0.0029], ["Ga", 0.5069, 0.2226, 0.0014], ["Ga", 0.7309, 0.0224, 0.0011], ["Ga", 0.4814, 0.7739, 0.0049], ["Ga", 0.7661, 0.4736, 0.0039], ["Nb", 0.5199, 0.7751, 0.4231], ["O", 0.7969, 0.2405, 0.4738], ["O", 0.5914, 0.9849, 0.8171], ["O", 0.9063, 0.4261, 0.9038], ["O", 0.6858, 0.582, 0.6585], ["O", 0.2641, 0.9774, 0.9166], ["O", 0.2618, 0.3762, 0.8169], ["O", 0.2175, 0.7636, 0.8826], ["Nb", 0.4855, 0.4409, 0.7217], ["O", 0.3281, 0.1302, 0.8038], ["Nb", 0.7661, 0.5573, 0.7143], ["O", 0.6338, 0.2106, 0.7889], ["O", 0.4025, 0.7245, 0.458], ["O", 0.8782, 0.3661, 0.9837], ["O", 0.6551, 0.3642, 0.7162], ["Nb", 0.1331, 0.1083, 0.9228], ["O", 0.4518, 0.7757, 0.9052], ["O", 0.7911, 0.7169, 0.9192], ["O", 0.7946, 0.0549, 0.6102], ["O", 0.0022, 0.9948, 0.9068], ["O", 0.1402, 0.61, 0.9784], ["O", 0.7428, 0.9072, 0.8833], ["O", 0.1127, 0.4335, 0.544], ["Nb", 0.4387, 0.0057, 0.7886], ["O", 0.6238, 0.1249, 0.9787], ["Al", 0.8627, 0.5856, 0.7992], ["O", 0.9524, 0.5838, 0.4135], ["O", 0.3173, 0.6737, 0.5246], ["O", 0.2011, 0.2357, 0.6896], ["O", 0.7118, 0.2987, 0.6386], ["Nb", 0.8768, 0.8822, 0.9244], ["O", 0.1281, 0.1544, 0.3896], ["Nb", 0.8255, 0.0804, 0.5597], ["O", 0.3788, 0.8859, 0.9786], ["O", 0.5113, 0.5075, 0.7994], ["O", 0.5464, 0.3298, 0.5295], ["O", 0.1991, 0.6622, 0.4063], ["O", 0.3949, 0.4227, 0.6773], ["O", 0.625, 0.1179, 0.8691], ["O", 0.49, 0.3085, 0.897], ["Al", 0.2022, 0.7969, 0.7839], ["O", 0.569, 0.7122, 0.9671], ["O", 0.1825, 0.097, 0.8648], ["O", 0.3428, 0.4091, 0.9771], ["O", 0.5744, 0.0779, 0.4924], ["O", 0.5232, 0.9994, 0.9155], ["O", 0.5685, 0.6025, 0.5269], ["O", 0.6106, 0.6657, 0.3909], ["O", 0.1693, 0.0804, 0.9716], ["O", 0.1196, 0.5929, 0.4864], ["Nb", 0.6527, 0.6307, 0.9311], ["Nb", 0.6295, 0.2323, 0.4934], ["O", 0.703, 0.4986, 0.9578], ["O", 0.1072, 0.7526, 0.7453], ["O", 0.82, 0.8551, 0.3942], ["Al", 0.6549, 0.9328, 0.4986], ["O", 0.8636, 0.3462, 0.3915], ["O", 0.5875, 0.7618, 0.8412], ["Al", 0.3438, 0.6625, 0.8878], ["O", 0.3228, 0.4325, 0.4815], ["O", 0.4471, 0.2245, 0.9544], ["Nb", 0.9211, 0.3857, 0.8547], ["Nb", 0.2294, 0.9185, 0.8614], ["O", 0.9176, 0.0559, 0.4183], ["O", 0.9449, 0.9469, 0.7478], ["O", 0.6602, 0.1098, 0.6929], ["Nb", 0.2433, 0.5173, 0.5179], ["Al", 0.9421, 0.7847, 0.7484], ["O", 0.8632, 0.4552, 0.6792], ["O", 0.3535, 0.4725, 0.5611], ["O", 0.7311, 0.2009, 0.5429], ["O", 0.7447, 0.9495, 0.5392], ["Nb", 0.4736, 0.7334, 0.5062], ["Nb", 0.1006, 0.5687, 0.4355], ["O", 0.1423, 0.8859, 0.8189], ["Nb", 0.7682, 0.4615, 0.6368], ["O", 0.1481, 0.3713, 0.623], ["O", 0.9459, 0.0646, 0.518], ["Al", 0.707, 0.1578, 0.8282], ["O", 0.8371, 0.0696, 0.8129], ["O", 0.3272, 0.5245, 0.9128], ["Nb", 0.9256, 0.0938, 0.7716], ["Nb", 0.5242, 0.4684, 0.5568], ["O", 0.9797, 0.8022, 0.9558], ["Al", 0.7613, 0.9818, 0.4169], ["O", 0.996, 0.2142, 0.9473], ["O", 0.8215, 0.5076, 0.7589], ["O", 0.1385, 0.49, 0.7012], ["O", 0.1168, 0.4038, 0.4278], ["O", 0.615, 0.7944, 0.4713], ["O", 0.8527, 0.7045, 0.7152], ["Nb", 0.6272, 0.2029, 0.7386], ["O", 0.7901, 0.9651, 0.9572], ["O", 0.3849, 0.5989, 0.8463], ["Nb", 0.3525, 0.3647, 0.9279], ["O", 0.8982, 0.7329, 0.7899], ["O", 0.8213, 0.1837, 0.7444], ["O", 0.5296, 0.1144, 0.6231], ["O", 0.3387, 0.8793, 0.7739], ["Nb", 0.6713, 0.131, 0.6425], ["O", 0.9675, 0.2225, 0.5771], ["O", 0.5382, 0.3046, 0.4572], ["O", 0.6871, 0.1122, 0.3897], ["O", 0.7751, 0.9846, 0.4659], ["O", 0.0553, 0.2817, 0.8545], ["O", 0.4396, 0.4924, 0.4118], ["Nb", 0.22, 0.6097, 0.7319], ["Al", 0.344, 0.5187, 0.8042], ["Nb", 0.9136, 0.1142, 0.471], ["O", 0.0783, 0.1821, 0.7854], ["O", 0.9028, 0.4745, 0.6], ["O", 0.9765, 0.5009, 0.8221], ["O", 0.7902, 0.2908, 0.8419], ["O", 0.3418, 0.4851, 0.7512], ["O", 0.736, 0.2456, 0.9251], ["Al", 0.4042, 0.3759, 0.4408], ["O", 0.3207, 0.6849, 0.7046], ["Al", 0.8714, 0.3213, 0.9376], ["O", 0.3077, 0.2671, 0.418], ["Nb", 0.5805, 0.591, 0.8387], ["O", 0.2183, 0.265, 0.9163], ["Al", 0.4023, 0.9037, 0.9312], ["Nb", 0.2237, 0.3765, 0.6714], ["Nb", 0.5839, 0.1786, 0.9189], ["O", 0.2471, 0.6421, 0.7873], ["O", 0.7451, 0.5555, 0.8314], ["O", 0.5825, 0.5529, 0.8905], ["Nb", 0.0309, 0.3715, 0.5857], ["Nb", 0.5859, 0.9219, 0.8661], ["O", 0.5884, 0.9354, 0.4151], ["O", 0.0703, 0.1818, 0.4645], ["O", 0.5112, 0.8763, 0.5262], ["O", 0.4655, 0.2788, 0.7384], ["Al", 0.1489, 0.246, 0.4293], ["O", 0.592, 0.5809, 0.7251], ["O", 0.39, 0.9331, 0.8476], ["O", 0.6249, 0.4708, 0.595], ["O", 0.3968, 0.8283, 0.3916], ["Nb", 0.1893, 0.2246, 0.8223], ["O", 0.5167, 0.0497, 0.7474]]}, "structure_after_r2scan": {"lattice_angstrom": [[10.9, 0.0, 0.0], [0.0, 10.9, 0.0], [0.0, 0.0, 36.879]], "sites_fractional": [["Ga", 0.0041, 0.0406, 0.3748], ["Ga", 0.255, 0.2419, 0.3666], ["Ga", 0.9449, 0.4721, 0.373], ["Ga", 0.2591, 0.7514, 0.3686], ["Ga", 0.5496, 0.0216, 0.3695], ["Ga", 0.7597, 0.2482, 0.366], ["Ga", 0.5104, 0.5294, 0.3702], ["Ga", 0.7426, 0.7505, 0.3654], ["P", 0.1248, 0.3845, 0.3362], ["P", 0.3902, 0.1203, 0.3354], ["P", 0.119, 0.8831, 0.3393], ["P", 0.3752, 0.6276, 0.3299], ["P", 0.6217, 0.3805, 0.3353], ["P", 0.8823, 0.1269, 0.3288], ["P", 0.6258, 0.8781, 0.3279], ["P", 0.8687, 0.6198, 0.3325], ["Ga", 0.0086, 0.2569, 0.2958], ["Ga", 0.2494, 0.9968, 0.2981], ["Ga", 0.0013, 0.7525, 0.2981], ["Ga", 0.2478, 0.499, 0.2958], ["Ga", 0.502, 0.254, 0.2963], ["Ga", 0.7549, 0.0017, 0.294], ["Ga", 0.4986, 0.7519, 0.2939], ["Ga", 0.7462, 0.4976, 0.2952], ["P", 0.125, 0.125, 0.2586], ["P", 0.375, 0.375, 0.2586], ["P", 0.125, 0.625, 0.2586], ["P", 0.375, 0.875, 0.2586], ["P", 0.625, 0.125, 0.2586], ["P", 0.875, 0.375, 0.2586], ["P", 0.625, 0.625, 0.2586], ["P", 0.875, 0.875, 0.2586], ["Ga", 0.0, 0.0, 0.2217], ["Ga", 0.25, 0.25, 0.2217], ["Ga", 0.0, 0.5, 0.2217], ["Ga", 0.25, 0.75, 0.2217], ["Ga", 0.5, 0.0, 0.2217], ["Ga", 0.75, 0.25, 0.2217], ["Ga", 0.5, 0.5, 0.2217], ["Ga", 0.75, 0.75, 0.2217], ["P", 0.125, 0.375, 0.1847], ["P", 0.375, 0.125, 0.1847], ["P", 0.125, 0.875, 0.1847], ["P", 0.375, 0.625, 0.1847], ["P", 0.625, 0.375, 0.1847], ["P", 0.875, 0.125, 0.1847], ["P", 0.625, 0.875, 0.1847], ["P", 0.875, 0.625, 0.1847], ["Ga", 0.0, 0.25, 0.1478], ["Ga", 0.25, 0.0, 0.1478], ["Ga", 0.0, 0.75, 0.1478], ["Ga", 0.25, 0.5, 0.1478], ["Ga", 0.5, 0.25, 0.1478], ["Ga", 0.75, 0.0, 0.1478], ["Ga", 0.5, 0.75, 0.1478], ["Ga", 0.75, 0.5, 0.1478], ["P", 0.125, 0.125, 0.1108], ["P", 0.375, 0.375, 0.1108], ["P", 0.125, 0.625, 0.1108], ["P", 0.375, 0.875, 0.1108], ["P", 0.625, 0.125, 0.1108], ["P", 0.875, 0.375, 0.1108], ["P", 0.625, 0.625, 0.1108], ["P", 0.875, 0.875, 0.1108], ["Ga", 0.0015, 0.9962, 0.0732], ["Ga", 0.2483, 0.2503, 0.0743], ["Ga", 0.9979, 0.499, 0.0726], ["Ga", 0.2503, 0.7502, 0.0746], ["Ga", 0.5011, 0.9988, 0.0751], ["Ga", 0.7511, 0.2486, 0.0734], ["Ga", 0.5, 0.5006, 0.0738], ["Ga", 0.7518, 0.749, 0.0728], ["P", 0.1256, 0.3709, 0.0362], ["P", 0.3701, 0.1181, 0.0393], ["P", 0.1229, 0.8656, 0.0364], ["P", 0.3767, 0.6296, 0.0377], ["P", 0.6163, 0.3681, 0.0366], ["P", 0.878, 0.1212, 0.0355], ["P", 0.6253, 0.8789, 0.0369], ["P", 0.8742, 0.6252, 0.0336], ["Ga", 0.9956, 0.2528, 0.9988], ["Ga", 0.2573, 0.9846, 0.0025], ["Ga", 0.0305, 0.7194, 0.9965], ["Ga", 0.2403, 0.5146, 0.0024], ["Ga", 0.5017, 0.2244, 0.0019], ["Ga", 0.7284, 0.0222, 0.0004], ["Ga", 0.4821, 0.7719, 0.0019], ["Ga", 0.7596, 0.4755, 0.0025], ["Nb", 0.5119, 0.7795, 0.4233], ["O", 0.8054, 0.2502, 0.4706], ["O", 0.5823, 0.9999, 0.8183], ["O", 0.8929, 0.4298, 0.905], ["O", 0.696, 0.5958, 0.6565], ["O", 0.2526, 0.974, 0.9157], ["O", 0.2443, 0.3807, 0.8205], ["O", 0.213, 0.7615, 0.8794], ["Nb", 0.4805, 0.4729, 0.7308], ["O", 0.3156, 0.1381, 0.8051], ["Nb", 0.7714, 0.5662, 0.712], ["O", 0.6271, 0.2215, 0.7906], ["O", 0.3924, 0.7268, 0.4576], ["O", 0.875, 0.3681, 0.9843], ["O", 0.6407, 0.3845, 0.7187], ["Nb", 0.1276, 0.1121, 0.9223], ["O", 0.4459, 0.7852, 0.901], ["O", 0.7978, 0.7098, 0.9207], ["O", 0.7654, 0.0723, 0.609], ["O", 0.996, 0.9956, 0.9065], ["O", 0.1374, 0.6122, 0.9781], ["O", 0.7246, 0.8938, 0.8845], ["O", 0.1236, 0.427, 0.5458], ["Nb", 0.4298, 0.0176, 0.7894], ["O", 0.6179, 0.1245, 0.9791], ["Al", 0.8633, 0.5881, 0.7952], ["O", 0.9462, 0.5792, 0.4147], ["O", 0.3054, 0.6768, 0.5247], ["O", 0.1917, 0.2614, 0.6989], ["O", 0.6909, 0.3154, 0.6377], ["Nb", 0.8746, 0.8794, 0.9244], ["O", 0.1259, 0.1524, 0.3892], ["Nb", 0.8079, 0.0914, 0.5592], ["O", 0.3732, 0.8828, 0.9775], ["O", 0.4812, 0.5291, 0.7878], ["O", 0.5878, 0.392, 0.5175], ["O", 0.1902, 0.6598, 0.4053], ["O", 0.3938, 0.4355, 0.685], ["O", 0.6218, 0.1144, 0.8715], ["O", 0.4943, 0.3129, 0.8988], ["Al", 0.1966, 0.8092, 0.7821], ["O", 0.5643, 0.7128, 0.9622], ["O", 0.1751, 0.1002, 0.8655], ["O", 0.344, 0.4134, 0.9768], ["O", 0.5673, 0.107, 0.492], ["O", 0.5109, 0.0026, 0.9164], ["O", 0.5607, 0.6546, 0.5324], ["O", 0.6055, 0.6683, 0.3919], ["O", 0.1665, 0.0803, 0.9708], ["O", 0.1178, 0.5859, 0.4862], ["Nb", 0.6538, 0.6273, 0.9279], ["Nb", 0.6387, 0.2549, 0.4878], ["O", 0.6922, 0.494, 0.9561], ["O", 0.1154, 0.7715, 0.7408], ["O", 0.8137, 0.8564, 0.3952], ["Al", 0.6349, 0.9566, 0.497], ["O", 0.8635, 0.3442, 0.3911], ["O", 0.5666, 0.774, 0.8354], ["Al", 0.3417, 0.6642, 0.8853], ["O", 0.3227, 0.4316, 0.4803], ["O", 0.4409, 0.2241, 0.9549], ["Nb", 0.9087, 0.3816, 0.8567], ["Nb", 0.218, 0.9205, 0.8604], ["O", 0.9153, 0.0536, 0.4184], ["O", 0.9391, 0.9547, 0.7466], ["O", 0.6407, 0.1336, 0.6935], ["Nb", 0.2445, 0.5145, 0.5175], ["Al", 0.9486, 0.7926, 0.7454], ["O", 0.8576, 0.4503, 0.6784], ["O", 0.3715, 0.4743, 0.5569], ["O", 0.7232, 0.216, 0.5406], ["O", 0.72, 0.9647, 0.5385], ["Nb", 0.4513, 0.7599, 0.5063], ["Nb", 0.0966, 0.5646, 0.4354], ["O", 0.1341, 0.8978, 0.817], ["Nb", 0.7695, 0.4685, 0.6351], ["O", 0.1554, 0.3564, 0.6246], ["O", 0.9314, 0.0671, 0.5182], ["Al", 0.6948, 0.1535, 0.8286], ["O", 0.827, 0.0701, 0.8124], ["O", 0.3349, 0.5301, 0.9123], ["Nb", 0.9141, 0.0994, 0.7712], ["Nb", 0.5404, 0.4988, 0.5532], ["O", 0.978, 0.8093, 0.9571], ["Al", 0.755, 0.986, 0.4164], ["O", 0.9937, 0.2177, 0.947], ["O", 0.8389, 0.5089, 0.7543], ["O", 0.1409, 0.5226, 0.6928], ["O", 0.1124, 0.3995, 0.4271], ["O", 0.5977, 0.8125, 0.4723], ["O", 0.8601, 0.7124, 0.7124], ["Nb", 0.6138, 0.2224, 0.7402], ["O", 0.7835, 0.9633, 0.9562], ["O", 0.3788, 0.5926, 0.844], ["Nb", 0.3534, 0.3684, 0.9277], ["O", 0.9156, 0.7313, 0.7868], ["O", 0.8089, 0.19, 0.745], ["O", 0.5023, 0.136, 0.6255], ["O", 0.3366, 0.888, 0.7739], ["Nb", 0.6476, 0.1491, 0.6429], ["O", 0.9634, 0.2192, 0.5779], ["O", 0.5421, 0.3127, 0.4507], ["O", 0.6839, 0.1137, 0.3888], ["O", 0.7617, 0.9982, 0.4651], ["O", 0.0422, 0.2782, 0.8575], ["O", 0.4263, 0.4989, 0.4104], ["Nb", 0.2182, 0.6158, 0.7315], ["Al", 0.3172, 0.5207, 0.8022], ["Nb", 0.9122, 0.1138, 0.4706], ["O", 0.064, 0.1891, 0.7867], ["O", 0.9161, 0.4691, 0.6019], ["O", 0.9545, 0.5035, 0.8254], ["O", 0.7775, 0.2883, 0.844], ["O", 0.2921, 0.4739, 0.7533], ["O", 0.7346, 0.2407, 0.9268], ["Al", 0.4001, 0.3788, 0.439], ["O", 0.358, 0.6665, 0.7148], ["Al", 0.8662, 0.3219, 0.9385], ["O", 0.3052, 0.2661, 0.4174], ["Nb", 0.5634, 0.6077, 0.8309], ["O", 0.2193, 0.2672, 0.9164], ["Al", 0.3912, 0.9032, 0.9301], ["Nb", 0.2284, 0.3866, 0.6736], ["Nb", 0.5807, 0.1774, 0.9213], ["O", 0.2295, 0.6529, 0.788], ["O", 0.7195, 0.5728, 0.8172], ["O", 0.5912, 0.5715, 0.883], ["Nb", 0.0391, 0.3621, 0.5873], ["Nb", 0.5721, 0.9249, 0.8675], ["O", 0.5802, 0.9396, 0.4144], ["O", 0.0714, 0.1753, 0.4646], ["O", 0.474, 0.9118, 0.5215], ["O", 0.4595, 0.3081, 0.7464], ["Al", 0.1469, 0.2425, 0.4291], ["O", 0.6051, 0.6008, 0.7263], ["O", 0.3779, 0.9407, 0.847], ["O", 0.6424, 0.4901, 0.5911], ["O", 0.3892, 0.8299, 0.3919], ["Nb", 0.1756, 0.2278, 0.8235], ["O", 0.4997, 0.0709, 0.7482]]}, "definitions": "The barrier for holes is the channel's valence edge less the insulator's, and that for electrons is the insulator's conduction edge less the channel's. By our own rule, the glass's valence edge passes over one filled level for every 20 anions, which in oxides usually puts it 0.2 to 0.7 eV under the highest, and with nitrogen can put it further. Its conduction edge passes over up to as many empty levels that are spread over fewer than ten atoms.", "run_times": ["r²SCAN and HSE06 on the channel's crystal in our DFT code (8 atoms): 15 s on 16 vCPUs (AMD EPYC).", "melt, quench and vibrations of the glass with PET-MAD, 6 runs (96 atoms): 1,932 to 2,363 s each on 4 vCPUs (AMD EPYC).", "r²SCAN relaxation of the glass in our DFT code, 6 runs (96 atoms): 235 to 810 s each on 16 vCPUs (AMD EPYC, Intel Xeon).", "levels of the glass in our DFT code, once with HSE06 and twice with dielectric-dependent PBE0, 6 runs (96 atoms): 204 to 432 s each on 16 vCPUs (AMD EPYC, Intel Xeon).", "melt and quench of the insulator on the channel with PET-MAD, 10 runs (228 atoms): 553 to 1,357 s each on 16 vCPUs (AMD EPYC, Intel Xeon).", "r²SCAN relaxation of the stack in our DFT code, 10 runs (228 atoms): 189 to 453 s each on 16 vCPUs (AMD EPYC, Intel Xeon)."]}